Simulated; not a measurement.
{"formula": "PuTe2", "space_group": "P4/nmm", "property": "band gap", "method": {"name": "HSE06, without phonons or spin–orbit coupling", "program": "dft", "known_error": "In our tests HSE06 left no gap in two magnets that are measured to have one of about 1 eV or more."}, "notes": ["The calculation keeps the crystal's symmetry, so it could miss a gap that needs orbitals or charges to order, or atoms to pair.", "The remaining notes are on the crystal's structure and ground state.", "A partly filled 5f shell has several states in r²SCAN, and a calculation can end in one that is up to 0.1 eV per atom above the lowest, with another gap and another ranking of the magnetic orders. In our tests, r²SCAN's volumes for metals with moments on plutonium ran from 6% too small to 10% too large.", "The ground state's moments on plutonium are the spins alone, without the orbital moments that spin–orbit coupling brings. The real moments on plutonium, and their order, may be quite different, and in many such metals they vanish.", "DFT can miss strong correlation in the 5f bands of plutonium, so the real states at the Fermi level may be quite different.", "r²SCAN+rVV10 can give a metal moments that are too large, or that the real one lacks, and can choose the wrong order."], "values": {"band_gap_eV": 0.0}, "structure": {"origin_choice": 2, "cell": {"a": 4.446, "c": 9.024}, "sites": [["Pu", "2c", 0.25, 0.25, 0.277], ["Te", "2a", 0.75, 0.25, 0], ["Te", "2c", 0.25, 0.25, 0.6363]], "relaxed_in": "r²SCAN+rVV10", "starting_structure": "a calculated one from the Materials Project"}, "ground_state": {"method": "r²SCAN+rVV10", "program": "dft", "energy_above_hull_meV_per_atom": 0, "band_gap_eV": 0.0, "band_gap_with_spin_orbit_eV": 0.0, "magnetic_order": "ferromagnetic"}, "notes_on_the_results": {"notes": ["Neither spin has a gap at the Fermi level in HSE06.", "The remaining notes are on the crystal's structure and ground state.", "An estimate puts this formula's other structure higher. It rests on a stored DFT result in the DFT code's r²SCAN, shifted by a fit to the scale of the DFT code's r²SCAN+rVV10. Only the shift depends on a structure that a learned potential relaxed."]}, "run_times": {"this_property": ["HSE06 single point with band energies, 2 runs (6 atoms, 72 k-points, bands at 8 k-points, spin-polarised): 3.1 min each on 16 vCPUs (AMD EPYC).", "PBEsol+U single point, 3 runs (6 atoms, 16 k-points, spin-polarised): 4 to 7 s each on 4 vCPUs (AMD EPYC), summing to 17 s.", "PBEsol+U search for the lowest filling of the orbitals (6 atoms, 16 k-points, spin-polarised, light settings): 25 s on 4 vCPUs (AMD EPYC).", "Together these used 1.7 vCPU-hours."]}}